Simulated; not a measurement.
{"formula": "Tb3Fe5O12", "space_group": "Ia-3d", "property": "relaxed structure and ground state", "method": {"name": "RPBE", "program": "our DFT code", "in_general": "The crystal is relaxed with density functional theory in our DFT code, a plane-wave PAW code, using RPBE, a GGA functional, with spin. DFT starts from a learned potential's guess (PET-MAD or PET-OMat) where that lies near the starting structure, and from the starting structure too where the guess goes far. A few collinear magnetic orders are tried wherever a moment survives, and the relaxation keeps the starting symmetry unless such an order lowers it. All this is at 0 K, for perfectly ordered crystals, without zero-point energy, spin–orbit coupling, a Hubbard U or long-range dispersion forces.", "caveats": ["Holding 4f in the core can leave false steps in formation energy against La and Lu, which keep it in the valence. We haven't measured them in RPBE. A frozen 4f shell overstates the lanthanides' contraction. In our r²SCAN tests against measured cells, insulators' volumes were typically 2% too large with Pr or Nd and 1 to 2% too small with Dy to Tm, against 0.5% too large with Y, La or Lu.", "Our PAW files hold the 4f electrons of Tb in the core, as those of a trivalent ion, so its 4f moments and levels are left out unless a method treats that shell by name."]}, "notes": ["Tb is calculated as trivalent, with its 4f electrons held in the core, so their moment and levels are left out. Its PAW file is pslibrary's, regenerated by Quantum ESPRESSO 7.5's atomic code with an added f projector that was set by agreement with VASP.", "Holding 4f in the core can leave false steps in formation energy against La and Lu, which keep it in the valence. We haven't measured them in RPBE. A frozen 4f shell overstates the lanthanides' contraction. In our r²SCAN tests against measured cells, insulators' volumes were typically 2% too large with Pr or Nd and 1 to 2% too small with Dy to Tm, against 0.5% too large with Y, La or Lu."], "caution": "Some of these results are doubtful; see the notes after them.", "values": {"volume_Å3_per_atom": 12.45, "density_g_per_cm3": 6.32, "formation_energy_eV_per_atom": -2.038, "band_gap_eV": 0.82, "least_direct_gap_eV": 0.87, "magnetic_order_without_4f_moments": "ferrimagnetic", "net_spin_moment_without_4f_moments_μB_per_formula_unit": 5.0, "largest_atomic_spin_moment_without_4f_moments_μB": 3.63}, "structure": {"cell": {"a": 12.582}, "sites": [["Tb", "24c", 0.125, 0, 0.25], ["Fe", "16a", 0, 0, 0], ["Fe", "24d", 0.375, 0, 0.25], ["O", "96h", 0.0273, 0.0554, 0.6507]], "relaxed_in": "RPBE", "starting_structure": "a measured one from the Crystallography Open Database", "before_relaxation": {"space_group": "Ia-3d", "cell": {"a": 12.435}, "sites": [["Tb", "24c", 0.125, 0, 0.25], ["Fe", "16a", 0, 0, 0], ["Fe", "24d", 0.375, 0, 0.25], ["O", "96h", 0.0271, 0.0562, 0.6495]]}}, "measured": ["Measured at an unlisted temperature: a = 12.435 Å (Izvestiya Akademii Nauk SSSR, Neorganicheskie Materialy 9, 809, 1973; COD 1525935). The relaxed volume is 3.6% larger. In the measured cell, the relaxed fractional coordinates put every atom within 0.02 Å of its measured place."], "notes_on_the_results": {"notes": ["Relaxed Tb₃Fe₅O₁₂: space group Ia-3d, 80 atoms in the primitive cell, 12.45 Å³ per atom, 6.32 g/cm³", "Neighbours: Tb has 8 O (4 at 2.39 and 4 at 2.49 Å). Fe1 has 6 O at 2.05 Å [FeO₆ octahedron, angles 84 to 96°]. Fe2 has 4 O at 1.89 Å [FeO₄ tetrahedron, angles 99 to 115°]. O has 2 Fe at 1.89 and 2.05 Å (127° apart) and 2 Tb at 2.39 and 2.49 Å. The shortest Tb–Fe distance is 3.15 Å, Fe–Fe 3.52 Å and Tb–Tb 3.85 Å.", "Formation energy: −2.038 eV per atom, from hcp Tb (space group P6_3/mmc), ferromagnetic bcc Fe (space group Im-3m) and O₂ molecules.", "Magnetism: ferrimagnetic, with a net moment of 5.00 μB per formula unit (μ₀M = 0.234 T). Spins are opposed in all of the Fe1–Fe2 pairs at 3.52 Å and in none of the Fe2–Fe2 pairs at 3.85 Å. The moments within atomic spheres, whose radii are about 0.4 of each atom's shortest bond and so grow with it, are Fe1 −3.63, Fe2 3.39, O 0.08 μB. Tb's 4f moment is left out, since its 4f electrons are held in the core.", "This is the lowest state found from 86 collinear starts. On the structure relaxed from parallel spins, rougher runs with fewer k-points give the states these energies in meV per Fe, by the share of pairs that are opposed: this order (all of Fe1–Fe2 at 3.51 Å, none of Fe2–Fe2 at 3.84 Å and none of Fe1–Fe1 at 5.44 Å), −396; 5/6 of Fe1–Fe2 at 3.51 Å, 1/3 of Fe2–Fe2 at 3.84 Å and none of Fe1–Fe1 at 5.44 Å, −346; 3/4 of Fe1–Fe2 at 3.51 Å, half of Fe2–Fe2 at 3.84 Å and 5/8 of Fe1–Fe1 at 5.44 Å, −325; parallel, 0. With each relaxed and with the full k-points, this state lies 365 meV per Fe below parallel spins. The list leaves out further states, from −323 up. In the list, the state at 0 is a metal.", "Parallel spins stay a metal, where this order has a gap. They may have missed a filling of the orbitals that would give them one too, so the difference between the two may not be a coupling of the spins, and isn't counted as one.", "Band gap (RPBE): 0.82 eV, from the top of the valence bands at Γ in the majority spin to the bottom of the conduction bands at Γ in the other. The least direct gap within one spin is 0.87 eV, at Γ."], "on_the_method": {"caveats": ["Parallel spins stay a metal, where this order has a gap. They may have missed a filling of the orbitals that would give them one too, so the difference between the two may not be a coupling of the spins, and isn't counted as one."]}}, "run_times": {"this_calculation": ["The learned potential PET-OMat, first guess at the structure, which DFT may not use (80 atoms): 15 s on 4 vCPUs (AMD EPYC).", "Our DFT code, RPBE single point, 91 runs (spin-polarised): from 25 s (80 atoms, 3×3×3 k-mesh, light settings) to 27 min (160 atoms, 16 k-points, light settings) on 16 vCPUs, summing to 4.9 h.", "Our DFT code, RPBE single point (80 atoms, 3×3×3 k-mesh, light settings): 80 s on 4 vCPUs (Intel Xeon).", "Our DFT code, RPBE single point (80 atoms, 3×3×3 k-mesh, spin-polarised, light settings): 12 min on 32 vCPUs (AMD EPYC).", "Our DFT code, RPBE relaxation, 12 runs (80 atoms, spin-polarised): from 2.1 min (3×3×3 k-mesh, 5 steps) to 52 min (3×3×3 k-mesh, 10 steps) on 16 vCPUs, summing to 3.1 h.", "Our DFT code, RPBE relaxation (160 atoms, 16 k-points, spin-polarised, 12 steps): 2.5 h on 32 vCPUs (Intel Xeon).", "Our DFT code, RPBE single point with band energies, 3 runs (80 atoms, 4×4×4 k-mesh, spin-polarised): from 90 s (bands at 2 k-points) to 6.1 min (bands at 22 k-points) on 16 vCPUs, summing to 11 min.", "Together these used 217 vCPU-hours."]}}